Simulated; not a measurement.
{"material": "amorphous Hf₀.₉Zn₀.₁O₁.₃₈N₀.₃₅ on GaN", "family": "amorphous insulators on GaN and silicon carbide", "design": {"channel": "GaN", "host": "Hf", "guest": "Zn", "share": 0.1, "nitrogen": 0.2}, "what": "one cell of amorphous Hf₀.₉Zn₀.₁O₁.₃₈N₀.₃₅", "formula": "Hf36Zn4N14O55", "method": "Quenched from the melt with the learned potential PET-MAD, which also gave the vibrations, and relaxed with its cell in r²SCAN (our DFT code). The gap with vibrations is from one snapshot, so its difference from the gap at rest is noisy. A gap is at Γ. It passes over one filled level for every 20 anions, and up to as many empty ones that are spread over fewer than ten atoms. The optical permittivity is from r²SCAN in VASP.", "check_against_measurements": {"summary": "Barriers for holes were compared with 18 photoemission values from three groups, mostly of simple oxides on GaN. A change of insulator within one group's values was 0.63 eV off, against 1.03 eV for predicting no change, but among the metal oxides alone it was hardly better than predicting no change. Barriers for electrons failed the same check (1.6 eV off, no better than no change), and oxynitrides, the interface's own dipole and the other properties are unchecked.", "properties": {"barrier for holes": {"bar": "missed, with an error in a change of 0.63 eV, where 0.5 was allowed and predicting no change gives 1.03", "least_change_taken_as_resolved": "0.65 eV"}}, "failed": {"barrier for electrons": "an error in a change of 1.63 eV, against a bar of 0.50 and 1.60 for predicting no change"}}, "known_limit": "Against 12 measured cases on GaN and SiC, ten of this method's conduction edges were within about 0.8 eV, as often high as low. MgO's was about 3 eV too low, and that of an oxide of Al and Ti 1.5 eV too high. So a change in the barrier for electrons between insulators was no better than predicting none.", "caveats": ["By our own rule, a cell is partly crystallised if its cations' strongest Bragg peak is over half a perfect crystal's. Glassy ones have 0.15 to 0.4 of it, and some lie between.", "The hybrid's gaps of these glasses can miss those of real films by about 2 eV either way. Silica's is 9.9 eV against a measured 8.9 (Afanas'ev and Stesmans, 2000), and MgO's barriers on GaN are 2.3 eV for holes and 0.1 for electrons, against a measured 1.2 and 2.8 (Supardan and colleagues, 2019)."], "quench_ps": 14.1, "partly_crystallised": false, "density_g_cm3": 9.208, "optical_permittivity_zz": 4.7, "gap_ev": {"r2scan": 3.646, "hse06": 4.548, "dielectric_dependent_pbe0": 4.974, "dielectric_dependent_pbe0_with_vibrations": 4.727}, "cations": {"Hf": {"anions_around": 6.111, "median_bond_angstrom": 2.116}, "Zn": {"anions_around": 4.0, "median_bond_angstrom": 2.0}}, "largest_force_left_ev_angstrom": 0.04, "structure_from_learned_potential": {"lattice_angstrom": [[11.177, 0.0, 0.0], [0.0, 11.177, 0.0], [0.0, 0.0, 11.177]], "sites_fractional": [["Hf", 0.1655, 0.7545, 0.0474], ["O", 0.4276, 0.8433, 0.6421], ["Hf", 0.6308, 0.8225, 0.1524], ["O", 0.3404, 0.7073, 0.0394], ["O", 0.7607, 0.4058, 0.9688], ["O", 0.9449, 0.0477, 0.1008], ["O", 0.5367, 0.2771, 0.8619], ["O", 0.3944, 0.437, 0.6721], ["O", 0.074, 0.6154, 0.9349], ["Hf", 0.9033, 0.0037, 0.7435], ["O", 0.8967, 0.9817, 0.5501], ["O", 0.4735, 0.9261, 0.1395], ["O", 0.4114, 0.2019, 0.5833], ["O", 0.2897, 0.4657, 0.9453], ["Hf", 0.0416, 0.8635, 0.5165], ["Hf", 0.1972, 0.5427, 0.3276], ["O", 0.9403, 0.8318, 0.3565], ["O", 0.636, 0.5121, 0.2909], ["Hf", 0.6012, 0.8129, 0.6227], ["Hf", 0.6448, 0.0113, 0.866], ["Zn", 0.4202, 0.5401, 0.0718], ["O", 0.2811, 0.7083, 0.3615], ["O", 0.2243, 0.8996, 0.1503], ["O", 0.001, 0.1573, 0.658], ["O", 0.2371, 0.294, 0.7456], ["O", 0.0264, 0.6995, 0.5954], ["O", 0.2229, 0.2757, 0.0765], ["Hf", 0.0525, 0.1967, 0.0618], ["O", 0.5684, 0.6479, 0.0632], ["Hf", 0.7032, 0.5301, 0.1118], ["O", 0.5349, 0.0767, 0.7358], ["O", 0.4365, 0.5864, 0.8369], ["N", 0.1888, 0.2169, 0.46], ["O", 0.0368, 0.3714, 0.9635], ["Hf", 0.9376, 0.6798, 0.237], ["Hf", 0.1685, 0.4542, 0.0705], ["Hf", 0.0387, 0.9678, 0.2383], ["O", 0.8963, 0.0801, 0.3306], ["O", 0.5231, 0.7623, 0.2876], ["O", 0.8797, 0.5118, 0.1691], ["O", 0.0836, 0.4676, 0.7242], ["Hf", 0.3827, 0.1823, 0.7779], ["O", 0.7408, 0.2106, 0.6522], ["Hf", 0.9498, 0.3939, 0.2908], ["Zn", 0.5983, 0.6484, 0.3964], ["N", 0.2175, 0.5186, 0.5129], ["N", 0.6485, 0.8543, 0.9665], ["O", 0.8329, 0.5314, 0.5579], ["N", 0.2389, 0.6864, 0.7212], ["Hf", 0.2762, 0.8766, 0.7454], ["Hf", 0.5434, 0.5449, 0.6966], ["N", 0.7311, 0.9162, 0.7316], ["Hf", 0.2631, 0.5102, 0.7755], ["Hf", 0.267, 0.0437, 0.5045], ["Hf", 0.0503, 0.7329, 0.781], ["N", 0.3718, 0.9895, 0.3749], ["O", 0.0105, 0.8127, 0.1369], ["Hf", 0.589, 0.1577, 0.5737], ["Hf", 0.7906, 0.1293, 0.1731], ["O", 0.9253, 0.8583, 0.8568], ["Hf", 0.0103, 0.5297, 0.5508], ["N", 0.1213, 0.3796, 0.2541], ["O", 0.8945, 0.6337, 0.7778], ["Hf", 0.2987, 0.3483, 0.5351], ["Hf", 0.056, 0.2794, 0.7787], ["N", 0.1085, 0.999, 0.4155], ["N", 0.5053, 0.6413, 0.5451], ["O", 0.2287, 0.8567, 0.5503], ["Hf", 0.506, 0.2315, 0.0471], ["Hf", 0.7729, 0.9431, 0.4092], ["O", 0.6189, 0.3211, 0.4762], ["O", 0.2795, 0.0519, 0.7015], ["Hf", 0.7714, 0.7599, 0.8557], ["O", 0.7599, 0.7046, 0.2071], ["O", 0.7243, 0.959, 0.2282], ["O", 0.05, 0.1424, 0.8914], ["Hf", 0.7206, 0.2928, 0.8324], ["Hf", 0.4911, 0.7376, 0.9179], ["Zn", 0.5084, 0.0769, 0.3188], ["Hf", 0.5522, 0.3512, 0.3012], ["Hf", 0.7743, 0.3683, 0.5595], ["Hf", 0.2594, 0.25, 0.2609], ["O", 0.1654, 0.841, 0.8928], ["O", 0.3825, 0.1276, 0.9524], ["N", 0.0095, 0.5674, 0.369], ["O", 0.7938, 0.1166, 0.8539], ["Hf", 0.3649, 0.8489, 0.2691], ["O", 0.6691, 0.4216, 0.7112], ["N", 0.6256, 0.0391, 0.4502], ["Hf", 0.3214, 0.6904, 0.5459], ["N", 0.6214, 0.6994, 0.7665], ["N", 0.444, 0.2065, 0.2183], ["O", 0.912, 0.2676, 0.155], ["O", 0.6517, 0.1292, 0.0352], ["Hf", 0.008, 0.1536, 0.4755], ["O", 0.8865, 0.3614, 0.7754], ["O", 0.8007, 0.6281, 0.9823], ["O", 0.3135, 0.4832, 0.1914], ["O", 0.6939, 0.2528, 0.254], ["Zn", 0.3493, 0.9749, 0.028], ["O", 0.1186, 0.6139, 0.164], ["O", 0.3804, 0.3644, 0.3817], ["Hf", 0.9124, 0.5042, 0.9011], ["O", 0.4043, 0.8906, 0.8782], ["O", 0.0645, 0.908, 0.695], ["O", 0.7047, 0.7905, 0.4748], ["O", 0.1393, 0.1191, 0.2081], ["O", 0.5503, 0.4028, 0.1036], ["N", 0.9271, 0.3238, 0.4614]]}, "structure_after_r2scan": {"lattice_angstrom": [[11.053, -0.008, -0.179], [-0.008, 11.282, -0.282], [-0.179, -0.282, 11.237]], "sites_fractional": [["Hf", 0.1655, 0.7502, 0.0467], ["O", 0.4303, 0.8393, 0.6495], ["Hf", 0.6287, 0.817, 0.1548], ["O", 0.3451, 0.7207, 0.0419], ["O", 0.7603, 0.4132, 0.9595], ["O", 0.9374, 0.0353, 0.1011], ["O", 0.5478, 0.2794, 0.8714], ["O", 0.377, 0.4388, 0.6798], ["O", 0.0906, 0.6157, 0.912], ["Hf", 0.906, 0.0085, 0.7514], ["O", 0.8905, 0.973, 0.558], ["O", 0.4732, 0.9352, 0.1581], ["O", 0.4069, 0.2143, 0.5885], ["O", 0.2955, 0.4696, 0.9562], ["Hf", 0.0391, 0.8656, 0.5192], ["Hf", 0.1997, 0.5512, 0.3226], ["O", 0.9432, 0.8275, 0.3533], ["O", 0.6373, 0.5129, 0.2915], ["Hf", 0.6024, 0.8, 0.6296], ["Hf", 0.6361, 0.0119, 0.8628], ["Zn", 0.4202, 0.5496, 0.0747], ["O", 0.2825, 0.7152, 0.3666], ["O", 0.2079, 0.8822, 0.1788], ["O", 0.0015, 0.1598, 0.6535], ["O", 0.2366, 0.2853, 0.7827], ["O", 0.0208, 0.7036, 0.5957], ["O", 0.2116, 0.2578, 0.0761], ["Hf", 0.0421, 0.1779, 0.0577], ["O", 0.5696, 0.6472, 0.0569], ["Hf", 0.7007, 0.5291, 0.1113], ["O", 0.5436, 0.0858, 0.7237], ["O", 0.4344, 0.5849, 0.8388], ["N", 0.1863, 0.2171, 0.4585], ["O", 0.0371, 0.3744, 0.9581], ["Hf", 0.9357, 0.6747, 0.2283], ["Hf", 0.1787, 0.434, 0.0756], ["Hf", 0.0378, 0.9563, 0.2397], ["O", 0.8914, 0.0805, 0.3362], ["O", 0.52, 0.7607, 0.2854], ["O", 0.8761, 0.5023, 0.1674], ["O", 0.1001, 0.4491, 0.6958], ["Hf", 0.3905, 0.192, 0.7801], ["O", 0.744, 0.2132, 0.6398], ["Hf", 0.9557, 0.3938, 0.2867], ["Zn", 0.5962, 0.6505, 0.3961], ["N", 0.2203, 0.5289, 0.5022], ["N", 0.6444, 0.8532, 0.972], ["O", 0.833, 0.533, 0.559], ["N", 0.2385, 0.6925, 0.7231], ["Hf", 0.2729, 0.8834, 0.7494], ["Hf", 0.5361, 0.5407, 0.6962], ["N", 0.728, 0.9093, 0.7412], ["Hf", 0.2558, 0.5238, 0.7915], ["Hf", 0.2662, 0.0491, 0.5123], ["Hf", 0.048, 0.7413, 0.7801], ["N", 0.3719, 0.9987, 0.3844], ["O", 0.0011, 0.8031, 0.1283], ["Hf", 0.5856, 0.1638, 0.5634], ["Hf", 0.7888, 0.1182, 0.1795], ["O", 0.9273, 0.8645, 0.8583], ["Hf", 0.0125, 0.5326, 0.543], ["N", 0.1315, 0.3779, 0.2572], ["O", 0.8948, 0.6364, 0.7832], ["Hf", 0.291, 0.3586, 0.5321], ["Hf", 0.0566, 0.2812, 0.7806], ["N", 0.1031, 0.9996, 0.4229], ["N", 0.5038, 0.6339, 0.5461], ["O", 0.2287, 0.8608, 0.5554], ["Hf", 0.5322, 0.2318, 0.0567], ["Hf", 0.7688, 0.9415, 0.4123], ["O", 0.6229, 0.3205, 0.4635], ["O", 0.2889, 0.0545, 0.7048], ["Hf", 0.773, 0.7638, 0.866], ["O", 0.755, 0.6979, 0.211], ["O", 0.7323, 0.948, 0.2289], ["O", 0.0236, 0.1349, 0.8813], ["Hf", 0.722, 0.2954, 0.8203], ["Hf", 0.4923, 0.7387, 0.9149], ["Zn", 0.5027, 0.079, 0.3051], ["Hf", 0.5438, 0.3592, 0.2998], ["Hf", 0.7783, 0.3705, 0.5562], ["Hf", 0.255, 0.2355, 0.2656], ["O", 0.1702, 0.8459, 0.9011], ["O", 0.407, 0.1294, 0.9495], ["N", 0.0104, 0.5689, 0.3623], ["O", 0.7828, 0.1229, 0.8457], ["Hf", 0.3618, 0.8525, 0.2784], ["O", 0.6581, 0.4149, 0.7004], ["N", 0.6293, 0.0515, 0.4336], ["Hf", 0.3198, 0.6931, 0.5492], ["N", 0.6232, 0.6908, 0.7717], ["N", 0.4358, 0.2092, 0.2091], ["O", 0.9118, 0.2574, 0.154], ["O", 0.6601, 0.1056, 0.0356], ["Hf", 0.0066, 0.1585, 0.4745], ["O", 0.8874, 0.3722, 0.7668], ["O", 0.811, 0.6341, 0.992], ["O", 0.3238, 0.4907, 0.197], ["O", 0.6742, 0.2516, 0.224], ["Zn", 0.3872, 0.9858, 0.0252], ["O", 0.1142, 0.6039, 0.1497], ["O", 0.3789, 0.358, 0.3853], ["Hf", 0.9127, 0.5105, 0.9027], ["O", 0.4147, 0.8962, 0.8761], ["O", 0.0693, 0.9134, 0.7013], ["O", 0.6965, 0.7954, 0.4767], ["O", 0.1334, 0.1073, 0.2063], ["O", 0.5499, 0.4082, 0.1021], ["N", 0.9319, 0.3317, 0.4551]]}, "run_times": ["r²SCAN and HSE06 on the channel's crystal in our DFT code (4 atoms): 11 s on 16 vCPUs (Intel Xeon).", "melt, quench and vibrations of the glass with PET-MAD, 6 runs (109 atoms): 1,835 to 1,954 s each on 4 vCPUs (AMD EPYC).", "r²SCAN relaxation of the glass in our DFT code, 6 runs (109 atoms): 480 to 856 s each on 16 vCPUs (Intel Xeon).", "levels of the glass in our DFT code, once with HSE06 and twice with dielectric-dependent PBE0, 6 runs (109 atoms): 718 to 1,868 s each on 16 vCPUs (Intel Xeon).", "melt and quench of the insulator on the channel with PET-MAD, 10 runs (285 atoms): 658 to 2,030 s each on 16 vCPUs (AMD EPYC, Intel Xeon).", "r²SCAN relaxation of the stack in our DFT code, 10 runs (375 atoms): 601 to 1,968 s each on 16 vCPUs (Intel Xeon)."]}